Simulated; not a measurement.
{"formula": "Tl2CrSnF6", "space_group": "Pmmn", "property": "Mössbauer parameters", "of": {"nucleus": "119Sn"}, "method": {"name": "r²SCAN", "program": "dft", "known_error": "In our tests its isomer shifts missed 27 measured ones by 0.12 mm/s on average, and its splittings were typically a quarter off, and too large for tin(II)."}, "notes": ["The parameters are for atoms at rest. Velocities are for the γ ray of 23.87 keV. They are calculated without the U, on the structure and in the magnetic order that r²SCAN+U gave. The splitting has the sign of eQVzz, for the excited level's tabulated quadrupole moment Q of −132 mb (Stone, IAEA, INDC(NDS)-0833, 2021).", "The hyperfine field rests on the calculated magnetic order, leaves out its orbital and dipolar parts, and isn't given as a value. At Sb in Pd₂MnSb it was 15% too large (Phys. Rev. C 13, OSTI 7362589).", "The isomer shift is against CaSnO₃ or SnO₂, from the density at the nucleus by a straight line that is fitted to the measured shifts of 27 sites. How well it ranks similar crystals hasn't been tested.", "Spin–orbit coupling is left out, which can move the gradients at and beside Tl and Sn. In our tests it moved some heavy elements' by next to nothing, and Bi's in Bi₂Se₃ by over half.", "The gradients are those of the magnetic state, whose order, uneven filling of the orbitals or slight distortion can give a site a gradient or an asymmetry that the structure's symmetry forbids.", "Where the asymmetry is near 1, the signs and Vzz's axis say little.", "The remaining notes are on the crystal's structure and ground state.", "In our tests on five chlorides and bromides, the gap in r²SCAN with a U was up to 1.5 eV too narrow. We have tested no fluoride, whose gap may be several eV too narrow.", "With spin–orbit coupling a gap in r²SCAN+U is usually too narrow, so it needn't be nearer the real one than the gap without.", "r²SCAN+U can choose the wrong magnetic order, or give one to a crystal that really has none."], "caution": "The crystal's structure or ground state is in some doubt; see the notes after the results.", "values": {"sites": {"Sn": {"isomer_shift_mm_per_s": 3.35, "quadrupole_splitting_mm_per_s": 1.43, "Vzz_1e21_V_per_m2": -15.3, "asymmetry": 0.91, "Vzz_axis": "along c", "contact_hyperfine_field_T": null}}}, "structure": {"origin_choice": 2, "cell": {"a": 6.014, "b": 8.911, "c": 6.933}, "sites": [["Tl", "4e", 0.25, 0.5232, 0.2559], ["Cr", "2a", 0.25, 0.25, 0.825], ["Sn", "2b", 0.25, 0.75, 0.7634], ["F", "4e", 0.25, 0.5175, 0.8677], ["F", "4f", 0.0084, 0.25, 0.0282], ["F", "4f", 0.0099, 0.25, 0.6368]], "relaxed_in": "r²SCAN+U (U = 1 eV on Cr)", "starting_structure": "a calculated one from the Alexandria database"}, "ground_state": {"method": "r²SCAN+U", "program": "dft", "energy_above_hull_meV_per_atom": 123, "magnetic_order": "antiferromagnetic", "kind_of_order_is_decided_in_this_method": false}, "notes_on_the_results": {"notes": ["At Sn the calculation gives a contact hyperfine field of size 2.2 T.", "By Löwdin's projections, Sn's valence shell holds 1.66 s and 1.16 p electrons, of which the p orbital along the axis of Vzz holds 0.52 electrons, and the two across it 0.32 each on average. These counts move charge from anions to cations, so they compare only between sites with like neighbours, and to about 0.03 electron. In our tests an imbalance of under 0.2 electron followed the gradient poorly. In a few test crystals an s electron was worth about +3.6 mm/s of shift, and a p electron −0.4.", "The remaining notes are on the crystal's structure and ground state.", "The crystal's relaxation moved far from the starting structure.", "The magnetic order is undecided, since the lowest states are too close to rank with confidence.", "The electrons with a U may settle in several states, and this is the lowest that a search found in this cell.", "The ground state's band edges weren't searched for again with spin–orbit coupling, so its gap with that may be too wide."]}, "run_times": {"this_property": ["r²SCAN single point, 3 runs (40 atoms, spin-polarised): from 63 s (16 k-points) to 2.9 min (54 k-points) on 16 vCPUs (Intel Xeon), summing to 5.8 min.", "r²SCAN single point with electric field gradients (40 atoms, 54 k-points, spin-polarised): 1.8 min on 16 vCPUs (Intel Xeon).", "Together these used 2.0 vCPU-hours."]}}